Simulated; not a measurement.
{"formula": "Li9Ge4", "space_group": "Cmcm", "property": "Bader charges", "method": {"name": "r²SCAN, with Bader's analysis of the density", "program": "our DFT code", "known_error": "In our tests on over 100 crystals, our DFT code's and VASP's mean charges of an element differed by 0.01 e in the median, and by about 0.3 e at most, in perchlorates, where our DFT code's match a calculation with all the electrons."}, "notes": ["Sites are numbered by element in the order of the structure's list, and are given only where an element's atoms differ by 0.05 e or more.", "A Bader charge is not an oxidation state: in a salt it's usually smaller, and in an alloy it also counts how the atoms share the space.", "Our own script averages the atoms' charges, and gives any maximum of the density on a bond between two like atoms of a non-metal or metalloid to those atoms.", "Electrons between the atoms, as in an electride, count as an atom's unless the density has a maximum there.", "The remaining notes are on the crystal's structure and ground state.", "The crystal's structure is within 0.1 Å of space group P6_3/mmc."], "values": {"mean_charges_e": {"Li": 0.85, "Ge": -1.91}, "charges_of_unlike_sites_e": {"Ge1": -1.82, "Ge2": -1.99}, "mean_basin_volumes_Å3": {"Li": 3.8, "Ge": 41.8}}, "structure": {"cell": {"a": 4.442, "b": 7.686, "c": 23.584}, "sites": [["Li", "4c", 0, 0.1678, 0.25], ["Li", "8f", 0, 0.1674, 0.1312], ["Li", "8f", 0, 0.1671, 0.0164], ["Li", "8f", 0, 0.1662, 0.5937], ["Li", "8f", 0, 0.501, 0.1751], ["Ge", "8f", 0, 0.1655, 0.6997], ["Ge", "8f", 0, 0.5003, 0.0538]], "relaxed_in": "r²SCAN", "starting_structure": "a calculated one from the Materials Project"}, "ground_state": {"method": "r²SCAN", "program": "our DFT code", "energy_above_hull_meV_per_atom": 11, "magnetic_order": "none"}, "notes_on_the_results": {"notes": ["The remaining notes are on the crystal's structure and ground state.", "The crystal lies 11 meV per atom above another structure of this formula, one built by analogy with a form of Li₉Si₄, in space group C2/m."]}, "run_times": {"this_property": ["Our DFT code, r²SCAN single point with Bader charges (26 atoms, 288 k-points): 28 s on 16 vCPUs (AMD EPYC)."]}}